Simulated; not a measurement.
{"formula": "ZnNi9O10", "space_group": "P-1", "property": "phonon spectrum", "method": {"name": "harmonic phonons by finite displacements in r²SCAN+U", "program": "The DFT code for the forces and phonopy 4.13 for the interpolation, with our own scripts for the force constants and sums", "known_error": "In our tests of r²SCAN on magnetic insulators, mostly with a U, the highest optical frequency at Γ, without any longitudinal shift, was typically 1% from the measured one and at worst 35% (17 crystals), and the entropy, which lacks the spins' part, up to 22% too low (4)."}, "notes": ["The force constants are from frozen waves at 8 distinct wavevectors, on a superlattice that is at least 10 Å across.", "The LO–TO splitting is from Born charges and ε∞ found by perturbation theory with PBEsol+U, on the crystal as relaxed in PBEsol+U, with a U of 6.2 eV on Ni, so the longitudinal modes and the highest frequency are less sure than the rest.", "The optical frequencies at Γ are without the shift of the longitudinal modes.", "The sums over the modes are given whether or not the crystal survives to each temperature, and leave out anharmonicity, thermal expansion and the spins' part.", "An instability between the calculated wavevectors could be missed, as could a weak one to a uniform strain.", "The Debye temperature is that of a Debye spectrum with the same mean frequency, and can lie far from the usual one, which rests on the sound waves.", "The dispersion's lines are in the reciprocal axes of the conventional cell, and run from Γ up to the wave that doubles the primitive cell. A point with * is interpolated, which is least sure for the lowest branches, and can make a real mode imaginary. At ζ = 0 the longitudinal modes have their shift for that direction.", "Wavevectors q are in the reciprocal axes of the conventional cell.", "The remaining notes are on the crystal's structure and ground state.", "In our tests on oxides of divalent Mn or Ni, the gap in r²SCAN with a U was mostly too narrow, by up to 1.8 eV.", "r²SCAN+U can choose the wrong magnetic order, or give one to a crystal that really has none."], "values": {"has_imaginary_modes": false, "highest_frequency_cm-1": 570, "optical_frequencies_at_gamma_cm-1": [154, 163, 168, 168, 181, 186, 190, 190, 193, 196, 203, 205, 205, 209, 215, 219, 221, 228, 264, 269, 274, 275, 278, 291, 295, 297, 302, 334, 353, 356, 361, 367, 369, 376, 379, 379, 382, 383, 384, 384, 387, 389, 395, 398, 411, 414, 420, 426, 474, 504, 504, 520, 521, 523, 524, 529, 534], "highest_longitudinal_frequency_at_gamma_cm-1": 569, "frequencies_at_zone_boundary_cm-1": {"q = (0, 0, 1/2)": [95, 96, 101, 102, 166, 174, 177, 177, 182, 187, 198, 199, 201, 201, 204, 205, 207, 207, 220, 225, 232, 238, 250, 258, 265, 271, 271, 275, 322, 325, 328, 329, 336, 337, 370, 372, 374, 376, 378, 382, 386, 388, 407, 408, 411, 412, 430, 434, 436, 438, 474, 475, 494, 494, 506, 507, 543, 548, 554, 559], "q = (0, 1/2, 0)": [108, 109, 119, 119, 172, 175, 176, 193, 195, 196, 197, 200, 200, 202, 203, 205, 207, 211, 213, 218, 224, 229, 261, 272, 273, 279, 280, 280, 282, 285, 338, 349, 360, 360, 370, 372, 374, 374, 377, 380, 396, 397, 406, 411, 411, 413, 420, 421, 424, 428, 492, 492, 499, 500, 508, 509, 518, 524, 558, 561], "q = (1/2, 0, 0)": [123, 127, 136, 138, 159, 161, 168, 172, 179, 186, 188, 192, 199, 199, 202, 204, 207, 207, 218, 221, 222, 226, 253, 261, 268, 271, 277, 277, 321, 323, 327, 328, 338, 340, 348, 356, 379, 381, 383, 384, 397, 401, 402, 405, 408, 408, 411, 412, 437, 439, 476, 476, 493, 494, 506, 507, 543, 548, 555, 559], "q = (0, 1/2, 1/2)": [125, 129, 136, 141, 149, 154, 158, 164, 186, 187, 199, 206, 208, 218, 219, 224, 227, 230, 230, 232, 232, 234, 237, 238, 260, 262, 264, 269, 285, 291, 340, 347, 360, 362, 365, 368, 372, 372, 383, 384, 389, 391, 393, 397, 428, 433, 437, 439, 440, 446, 446, 447, 489, 489, 518, 519, 543, 545, 552, 555], "q = (1/2, 1/2, 0)": [126, 126, 133, 133, 152, 164, 165, 169, 177, 178, 188, 193, 201, 202, 204, 210, 212, 218, 220, 225, 244, 244, 264, 269, 273, 275, 280, 282, 287, 293, 352, 364, 367, 372, 372, 378, 382, 385, 389, 389, 392, 393, 395, 397, 400, 400, 402, 406, 420, 423, 492, 493, 509, 512, 513, 514, 516, 517, 528, 531], "q = (1/2, 0, 1/2)": [133, 138, 145, 152, 154, 165, 169, 174, 177, 179, 180, 182, 187, 191, 193, 202, 202, 207, 221, 229, 241, 243, 262, 265, 275, 279, 280, 281, 289, 291, 328, 342, 353, 356, 359, 361, 367, 368, 370, 372, 377, 380, 384, 388, 410, 412, 416, 420, 423, 428, 474, 474, 505, 506, 529, 529, 547, 548, 551, 555], "q = (1/2, 1/2, 1/2)": [138, 146, 150, 157, 159, 168, 175, 178, 179, 183, 189, 191, 193, 194, 195, 198, 199, 201, 229, 238, 243, 244, 252, 257, 268, 276, 277, 280, 285, 286, 335, 345, 352, 353, 365, 367, 384, 384, 388, 393, 395, 395, 399, 400, 407, 408, 409, 413, 436, 440, 483, 483, 501, 502, 518, 519, 519, 524, 545, 548]}, "dispersion_cm-1": {"(ζ, 0, 0)": {"ζ = 0": [0, 0, 0, 154, 163, 168, 169, 181, 186, 190, 190, 193, 197, 203, 205, 205, 209, 215, 219, 222, 228, 264, 269, 274, 275, 278, 291, 295, 297, 302, 334, 353, 356, 362, 367, 370, 377, 379, 379, 383, 384, 384, 386, 388, 395, 398, 411, 414, 419, 426, 474, 504, 504, 520, 521, 523, 524, 529, 534, 569], "ζ = 1/4*": [64, 72, 119, 150, 156, 163, 172, 178, 182, 188, 190, 191, 192, 197, 200, 205, 207, 209, 216, 220, 225, 248, 266, 268, 278, 280, 287, 290, 307, 308, 329, 342, 347, 350, 353, 364, 367, 379, 381, 381, 385, 390, 399, 401, 402, 411, 414, 424, 428, 440, 462, 477, 491, 506, 511, 531, 535, 539, 546, 567], "ζ = 1/2": [123, 127, 136, 138, 159, 161, 168, 172, 179, 186, 188, 192, 199, 199, 202, 204, 207, 207, 218, 221, 222, 226, 253, 261, 268, 271, 277, 277, 321, 323, 327, 328, 338, 340, 348, 356, 379, 381, 383, 384, 397, 401, 402, 405, 408, 408, 411, 412, 437, 439, 476, 476, 493, 494, 506, 507, 543, 548, 555, 559]}, "(0, ζ, 0)": {"ζ = 0": [0, 0, 0, 155, 163, 168, 168, 181, 186, 190, 191, 193, 197, 203, 205, 205, 209, 215, 219, 221, 228, 264, 269, 274, 275, 278, 291, 295, 297, 302, 334, 353, 356, 361, 367, 373, 378, 379, 382, 382, 383, 384, 386, 388, 395, 398, 411, 414, 419, 425, 474, 504, 504, 520, 521, 523, 524, 529, 534, 568], "ζ = 1/4*": [56, 61, 104, 151, 161, 165, 175, 179, 183, 190, 194, 195, 198, 203, 204, 207, 210, 213, 218, 219, 236, 261, 262, 266, 274, 278, 281, 286, 294, 295, 345, 349, 359, 363, 366, 372, 373, 376, 378, 379, 380, 392, 395, 396, 406, 409, 412, 415, 431, 439, 474, 491, 509, 511, 513, 516, 521, 529, 546, 567], "ζ = 1/2": [108, 109, 119, 119, 172, 175, 176, 193, 195, 196, 197, 200, 200, 202, 203, 205, 207, 211, 213, 218, 224, 229, 261, 272, 273, 279, 280, 280, 282, 285, 338, 349, 360, 360, 370, 372, 374, 374, 377, 380, 396, 397, 406, 411, 411, 413, 420, 421, 424, 428, 492, 492, 499, 500, 508, 509, 518, 524, 558, 561]}, "(0, 0, ζ)": {"ζ = 0": [0, 0, 0, 154, 163, 168, 169, 181, 187, 190, 190, 193, 197, 203, 205, 205, 209, 215, 219, 221, 228, 264, 269, 274, 275, 278, 291, 295, 297, 302, 334, 353, 356, 361, 367, 372, 377, 379, 380, 382, 383, 384, 387, 389, 395, 398, 411, 414, 419, 426, 474, 504, 504, 520, 521, 523, 524, 529, 534, 568], "ζ = 1/4*": [50, 52, 94, 133, 146, 168, 172, 176, 189, 191, 195, 197, 198, 204, 205, 206, 210, 215, 221, 228, 232, 243, 259, 264, 271, 277, 277, 278, 317, 320, 327, 341, 344, 352, 367, 369, 371, 374, 377, 381, 384, 385, 396, 403, 404, 411, 421, 425, 429, 435, 471, 491, 497, 506, 511, 513, 538, 539, 546, 566], "ζ = 1/2": [95, 96, 101, 102, 166, 174, 177, 177, 182, 187, 198, 199, 201, 201, 204, 205, 207, 207, 220, 225, 232, 238, 250, 258, 265, 271, 271, 275, 322, 325, 328, 329, 336, 337, 370, 372, 374, 376, 378, 382, 386, 388, 407, 408, 411, 412, 430, 434, 436, 438, 474, 475, 494, 494, 506, 507, 543, 548, 554, 559]}}, "density_of_states": {"bin_width_cm-1": 40, "percent_of_modes": [0, 1, 2, 6, 14, 13, 10, 5, 7, 15, 10, 3, 7, 7, 1]}, "mean_frequency_cm-1": 319, "mean_frequency_by_element_cm-1": {"Zn": 184, "Ni": 230, "O": 413}, "debye_temperature_of_the_mean_frequency_K": 613, "widest_gap_cm-1": 0, "zero_point_energy_meV_per_atom": 59.4, "vibrational_free_energy_meV_per_atom": {"50 K": 59, "100 K": 58, "200 K": 51, "298 K": 35, "600 K": -51, "1000 K": -221}, "vibrational_entropy_J_per_K_mol_atoms": {"50 K": 0.5, "100 K": 3.4, "200 K": 11.6, "298 K": 19.0, "600 K": 34.5, "1000 K": 46.8}, "isochoric_heat_capacity_J_per_K_mol_atoms": {"50 K": 1.7, "100 K": 7.4, "200 K": 16.3, "298 K": 20.2, "600 K": 23.6, "1000 K": 24.4}, "isochoric_specific_heat_at_298_K_J_per_g_K": 0.537, "mean_on_site_force_constant_N_per_m": {"Zn": 147, "Ni": 203, "O": 169}, "rms_displacement_along_one_axis_at_298_K_Å": {"Zn": 0.068, "Ni": 0.06, "O": 0.069}, "rms_displacement_along_one_axis_at_0_K_Å": {"Zn": 0.039, "Ni": 0.037, "O": 0.053}, "rms_displacement_by_axis_at_298_K_Å": {"Zn": {"a": 0.068, "b": 0.068, "c": 0.068}, "Ni": {"a": 0.06, "b": 0.061, "c": 0.06}, "O": {"a": 0.069, "b": 0.069, "c": 0.069}}}, "structure": {"cell": {"a": 5.135, "b": 5.924, "c": 6.625, "alpha": 77.18, "beta": 75.09, "gamma": 73.28}, "sites": [["Zn", "1a", 0, 0, 0], ["Ni", "1c", 0, 0.5, 0], ["Ni", "2i", 0.2005, 0.3002, 0.5996], ["Ni", "2i", 0.2005, 0.7995, 0.6001], ["Ni", "2i", 0.3989, 0.6, 0.2005], ["Ni", "2i", 0.3997, 0.1002, 0.2005], ["O", "1f", 0.5, 0, 0.5], ["O", "1h", 0.5, 0.5, 0.5], ["O", "2i", 0.0997, 0.4003, 0.2999], ["O", "2i", 0.1004, 0.8993, 0.3023], ["O", "2i", 0.3017, 0.6982, 0.8987], ["O", "2i", 0.3025, 0.2012, 0.8994]], "relaxed_in": "r²SCAN+U (U = 2.4 eV on Ni)", "starting_structure": "a calculated one from the Materials Project"}, "ground_state": {"method": "r²SCAN+U", "program": "dft", "energy_above_hull_meV_per_atom": 13, "magnetic_order": "antiferromagnetic"}, "notes_on_the_results": {"notes": ["The zone's boundary is listed only where a wave doubles the cell. The softest mode there has 59% of its kinetic energy on Ni, 24% on Zn and 17% on O, and moves the atoms mostly along b. Zn moves furthest.", "The spectrum has no gap wider than 6 cm⁻¹.", "The forces are those of its calculated antiferromagnetic order at 0 K."]}, "run_times": {"this_property": ["r²SCAN+U single point, 289 runs (spin-polarised): from 29 s (40 atoms, 48 k-points) to 2.0 min (80 atoms, 24 k-points) on 16 vCPUs (AMD EPYC), summing to 6.0 h.", "PBEsol+U single point, 2 runs (40 atoms, spin-polarised): 20 s (32 k-points) and 78 s (120 k-points) on 16 vCPUs (AMD EPYC).", "PBEsol+U relaxation (40 atoms, 32 k-points, spin-polarised, 5 steps): 29 s on 16 vCPUs (AMD EPYC).", "PBEsol+U single point with band energies, 2 runs (40 atoms, 120 k-points, spin-polarised): 60 s (bands at 22 k-points) and 1.9 min (bands at 110 k-points) on 16 vCPUs (AMD EPYC).", "PBEsol+U DFPT permittivity and Born charges with their ground state (40 atoms, 48 k-points, further k-points of its own for the field's response, spin-polarised): 5.3 min on 16 vCPUs (AMD EPYC).", "phonopy, phonon spectrum and thermal properties from given force constants (20 atoms): 37 s on 4 vCPUs (Intel Xeon).", "phonopy, phonon density of states from given force constants (20 atoms): 14 s on 4 vCPUs (Intel Xeon).", "phonopy, phonon dispersion from given force constants (20 atoms): 2 s on 4 vCPUs (Intel Xeon).", "Together these used 99 vCPU-hours."]}}